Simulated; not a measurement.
{"formula": "KGa(PO4)F", "space_group": "Pna2_1", "property": "refractive index and optical absorption", "method": {"name": "r²SCAN by independent particles, moved to HSE06's gap, without excitons, local fields, phonons or spin–orbit coupling", "program": "dft", "known_error": "In our tests on 54 crystals with direct gaps over 1.2 eV, it missed the refractive index measured below the gap by 3% on average, while Abbe numbers were about a quarter too high, and absorption near the edge was often only half the measured."}, "notes": ["The onsets share the error of HSE06's gap. In our tests on 19 crystals other than halides to which it gave over 6 eV, HSE06 missed the measured gap, mostly an edge of absorption, by 0.65 eV on average, and was usually too narrow.", "The remaining notes are on the crystal's structure and ground state.", "The gap in r²SCAN is typically 20 to 30% too narrow, by our tests."], "values": {"refractive_index_at_long_wavelengths": 1.57, "electronic_permittivity": 2.46, "refractive_index_at_589_nm": 1.58, "refractive_index_at_589_nm_by_polarisation": {"along a": 1.58, "along b": 1.58, "along c": 1.57}, "birefringence_at_long_wavelengths": 0.008, "birefringence_at_589_nm": 0.008, "abbe_number": 82, "onset_of_direct_absorption_at_1_per_μm_eV": 7.51, "onset_above_band_gap_eV": 1.05, "onset_of_direct_absorption_at_10_per_μm_eV": 8.15, "direct_absorption_at_589_nm_per_μm": 0, "efficiency_of_an_ideal_solar_cell_0.5_μm_thick_by_direct_absorption_percent": 0.0}, "structure": {"cell": {"a": 12.714, "b": 6.302, "c": 10.464}, "sites": [["K", "4a", 0.1044, 0.1927, 0], ["K", "4a", 0.1209, 0.7744, 0.2562], ["Ga", "4a", 0.1121, 0.495, 0.5546], ["Ga", "4a", 0.2468, 0.7518, 0.8051], ["P", "4a", -0.0002, 0.328, 0.3043], ["P", "4a", 0.1841, 0.0003, 0.5529], ["O", "4a", 0.0112, 0.5312, 0.6845], ["O", "4a", 0.0134, 0.4826, 0.4173], ["O", "4a", 0.0968, 0.8141, 0.8236], ["O", "4a", 0.0987, 0.1904, 0.2874], ["O", "4a", 0.1139, 0.8071, 0.5241], ["O", "4a", 0.1144, 0.1927, 0.5813], ["O", "4a", 0.2417, 0.4514, 0.1662], ["O", "4a", 0.2428, 0.5406, 0.9369], ["F", "4a", 0.2263, 0.48, 0.4258], ["F", "4a", 0.229, 0.5277, 0.6756]], "relaxed_in": "r²SCAN", "starting_structure": "a calculated one from the Materials Project"}, "ground_state": {"method": "r²SCAN", "program": "dft", "energy_above_hull_meV_per_atom": 0, "magnetic_order": "none"}, "notes_on_the_results": {"notes": ["Every transition is moved up by 1.20 eV, which makes the least direct gap 6.46 eV, as in HSE06. That is also its band gap.", "The transition across r²SCAN's least direct gap, at Γ, is forbidden or nearly so: its Kane energy 2|p|²/m is under 0.01 eV. The first transition at that point whose mean Kane energy is 1 eV or more lies 1.41 eV higher.", "Direct absorption that is under 1 per μm, but can still matter in a thick piece, begins at the least direct gap of 6.46 eV.", "Some polarisation reaches 1 per μm at 7.34 eV, and at 7.69 eV all of them do, a spread of 0.35 eV. By axis, it is first reached at 7.54 eV along a, 7.69 eV along b and 7.34 eV along c.", "Up to 13 eV, the mean ε₂, smoothed by 0.1 eV, has a peak of 1.4 at 9.4 eV."]}, "run_times": {"this_property": ["HSE06 single point with band energies (64 atoms, 12 k-points, bands at 6 k-points): 61 s on 32 vCPUs (AMD EPYC).", "r²SCAN single point with independent-particle optics (64 atoms, 24 k-points, 12-point k-mesh for the optics, 415 bands, k·p interpolation between the k-points): 82 s on 16 vCPUs (AMD EPYC).", "r²SCAN single point with independent-particle optics (64 atoms, 24 k-points, 1 k-point for the optics, 116 empty bands): 61 s on 16 vCPUs (AMD EPYC).", "Together these used 71 vCPU-minutes."]}}